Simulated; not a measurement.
{"what": "Modifying a surface, as before an etch: added F, on bare NiAl(110)", "coverage": "4 F atoms in the cell, which is 4.3 per nm², or 1/2 for each (1×1) cell of the unreconstructed face", "series": "The coverage changes, through 1, 4, 8, 12, 16 and 24 in the cell.", "method": "Plane-wave PAW DFT in our DFT code, with a smooth cutoff centred on 570 eV, a Γ-centred 3×3 mesh, a dipole correction, and Gaussian smearing of 0.2 eV, extrapolated to zero. Slabs and gases were relaxed in r²SCAN+rVV10. RPBE and rev-vdW-DF2 are single points on the r²SCAN+rVV10 structures and lattice, and of those only rev-vdW-DF2 has dispersion. The cell keeps the untreated lattice, so a modified layer can be strained. Energies have no zero-point, thermal or spin–orbit terms, and none is a barrier. Each slab's energy had a search for lower electronic states, spin-polarised ones included. Each gas is the lowest of a few shapes, in each functional's own lowest spin, which needn't be the measured ground state.", "starting_surface": "Al₃₂Ni₃₂, over 92.4 Å². The slab was cut from the bulk crystal, with 4 atomic layers. The lowest 2 are held at the bulk's places.", "search": "Basin hopping with short anneals, on the learned potentials PET-MAD-XS and PET-MAD-S (1.6), which have no spin, tried 6,389 structures, with the added atoms on the surface, in its bonds and beneath it. From the lowest, 200 more were tried on another learned potential. The lowest structures at a lower coverage (repeated at other sites) and with other added elements were also tried here, first on a learned potential. The surface's own atoms could move, but none was added or lost. A structure didn't count if a molecule had come off, if two like added atoms had bonded, if one lay among the held atoms, or if it stood over 6 Å above the starting top. DFT calculated 20 of them and relaxed 5, with PET-MAD-S choosing the optimiser's steps. DFT ranked them without spin, apart from the few that had a search for lower states, and then tried 11 of the others again with spin. The lowest in this cell needn't be the real surface's form, nor one that it can reach.", "known_errors": "This kind's check against measurements passed for structures, and missed for energies and levels. In r²SCAN+rVV10, 25 bond lengths of adatoms on metals, Si and Ge were off by a mean 1.3% (0.03 Å), and the commonest site was right in all 30 layers, though for I on Ni(100) the lowest structure was a rebuilt one, and not the measured overlayer. It overbound H, O, Cl and I on metals by a mean 12% of the bond to the free atom (0.41 eV in 14 cases, against a mark of 8%), and by 28% in the four with a halogen. On those 14, rev-vdW-DF2 erred by 12% and RPBE by 5%. They take the lowest calculated coverage, which can be below the measured one. In r²SCAN+rVV10, eight changes of a work function, ionisation energy or electron affinity were off by a mean 38% (0.51 eV, against a mark of 25%), and 11 of 12 measured signs were right. The largest error was 87% (2.6 eV), for O on diamond, where the search found a rebuilt layer that the real surface needn't have. Against nine measured enthalpies of reactions among main-group gases, the bare electronic energies were off by a mean 2% (0.16 eV) in r²SCAN+rVV10, 8% in RPBE, 5% in rev-vdW-DF2 and 2% in HSE06. Against four of tungsten's fluorides, which also lack spin–orbit coupling, r²SCAN+rVV10 overbound by a mean 7% (0.9 eV). Removal energies haven't been checked against measurements, and aren't etch rates. They can jump by several eV between coverages, with how well the hole heals. Of about 1,600 whose remaining atoms another calculation also reached, a fifth were over 10% lower with the rest in its lowest known form. RPBE's removal energies can be far below the others'. In one test each on Si, TiN and HfO₂, relaxing the slabs in RPBE at its own volume raised them by 1, 5 and 19% (up to 0.65 eV), which closed under a fifth of that difference. A second search, twice as hard and from another seed, ended over 0.05 eV a cell above or below the first in 3 of 78 plain overlayers, and in 33 of 76 rebuilt layers. Those 33 differed by a median 3% of the mean reaction energy (0.04 eV), and four by over 10%. On the same structures and one k-point, VASP differed from our DFT code by a mean 0.7% in both 173 reaction energies (0.01 eV) and 100 removal energies (0.03 eV). Lower structures can still have been missed. A rebuilt layer's shift of levels depends on the structure that its search ended in, which all the methods share. In 76 such layers a second search moved it by a mean 22% (0.24 eV) in r²SCAN+rVV10, and by up to 2 eV, with a change of sign. It moved 78 plain overlayers' shifts by a mean 4%, and seven of those by 0.05 to 0.5 eV.", "lowest_structure_in_r²SCAN+rVV10": "Back bonds broken in the cell: 7. Added atoms that lie beneath a neighbour: 0. Atoms other than H, N, O, S and halogens that lie over 1.2 Å from the starting places that they best match: 1 Al (up to 2.1 Å; 1 lifted by over 1.5 Å, and at most 1.6) and 1 Ni (up to 2.5 Å). New bonds among the surface's own atoms: 4 Ni–Ni and 1 Al–Ni.", "reaction_energies_eV (negative is downhill)": [{"reaction": "1/2 F₂(g) → F(surface)", "mean_from_the_starting_surface": {"r²SCAN+rVV10": -4.13, "RPBE": -3.59, "rev-vdW-DF2": -3.94}, "methods_on_its_sign": "they agree", "mean_from_1_to_4_in_the_cell": {"r²SCAN+rVV10": -4.24, "RPBE": -3.65, "rev-vdW-DF2": -4.03}}, {"reaction": "F(g) → F(surface)", "mean_from_the_starting_surface": {"r²SCAN+rVV10": -4.99, "RPBE": -4.57, "rev-vdW-DF2": -5.12}, "methods_on_its_sign": "they agree"}, {"reaction": "HF(g) → F(surface) + 1/2 H₂(g)", "mean_from_the_starting_surface": {"r²SCAN+rVV10": -1.32, "RPBE": -0.9, "rev-vdW-DF2": -1.23}, "methods_on_its_sign": "they agree"}], "taking_off_an_atom": {"about": "The energy to take one atom of the surface into the gas, alone or with ligands from within 5 Å. PET-MAD-S ranked up to 12 unlike atoms that have enough within that reach, mostly with only their own and the nearest others, and DFT relaxed what the easiest of those left behind. That had no further search, so each value is an upper bound on its reaction's energy in this cell. A lone atom was taken from a modified site. Bonds and moves are net changes, since a like atom can drop into the hole. Only these products were tried.", "from_this_surface": [{"leaves_as": "Ni(g)", "its_unpaired_electrons_in_r²SCAN+rVV10": 2, "energy_eV": {"r²SCAN+rVV10": 5.18, "RPBE": 4.41, "rev-vdW-DF2": 5.19}, "methods_on_the_sign": "they agree", "bonds_cut": {"Al–Ni": 5, "Ni–F": 1}, "net_bonds_gained_by_the_rest": {"Al–F": 1}, "atoms_tried": 1, "largest_move_of_the_rest_Å": 0.89}, {"leaves_as": "NiF₂(g)", "its_unpaired_electrons_in_r²SCAN+rVV10": 2, "energy_eV": {"r²SCAN+rVV10": 5.76, "RPBE": 4.93, "rev-vdW-DF2": 6.05}, "methods_on_the_sign": "they agree", "bonds_cut": {"Ni–Ni": 5, "Al–Ni": 3, "Al–F": 3}, "net_bonds_gained_by_the_rest": {"Al–Ni": 4, "Al–F": -1}, "its_ligands": "It had none of its 2 ligands, and took 2 from other atoms.", "atoms_tried": 7, "largest_move_of_the_rest_Å": 2.21}, {"leaves_as": "AlF₃(g)", "its_unpaired_electrons_in_r²SCAN+rVV10": 0, "energy_eV": {"r²SCAN+rVV10": 2.82, "RPBE": 1.49, "rev-vdW-DF2": 2.39}, "methods_on_the_sign": "they agree", "bonds_cut": {"Ni–F": 1, "Al–F": 3, "Al–Ni": 2}, "its_ligands": "It had 3 of its 3 ligands, but by the net change it left 1 of those behind, and took 1 from other atoms.", "atoms_tried": 4, "largest_move_of_the_rest_Å": 1.02}], "from_the_starting_surface": [{"leaves_as": "Ni(g)", "its_unpaired_electrons_in_r²SCAN+rVV10": 2, "energy_eV": {"r²SCAN+rVV10": 5.87, "RPBE": 5.21, "rev-vdW-DF2": 5.91}, "methods_on_the_sign": "they agree", "bonds_cut": {"Al–Ni": 6}, "atoms_tried": 1, "largest_move_of_the_rest_Å": 0.11}]}, "the_modified_layer": {"about": "All in r²SCAN+rVV10, as means over each group. For the surface's own atoms, two numbers are the values before and after the modification. Bonds are judged by distance. A back bond joins two of the starting surface's atoms, other than H and terminal groups, and counts as broken once it's 25% longer or another atom has gone into it. ICOHP (more negative for a stronger covalent bond, and not a bond energy) and the bond order ICOBI come from our DFT code's own, still provisional projection, and compare only between bonds of the same elements. Bader's charges are left out where their basins are in doubt. Löwdin's depend on the projection, and show only trends.", "added_atoms": [{"atoms": "2 F, bonded to 2 Al", "height_over_those_Å": 0.72, "Bader_charge_e": -0.95, "Löwdin_charge_e": -0.46, "F–Al": {"length_Å": 1.828, "ICOHP_eV": -4.61, "ICOBI": 0.36}}, {"atoms": "1 F, bonded to 1 Al and 1 Ni", "height_over_those_Å": 1.35, "Bader_charge_e": -0.87, "Löwdin_charge_e": -0.51, "F–Ni": {"length_Å": 2.181, "ICOHP_eV": -0.73, "ICOBI": 0.09}, "F–Al": {"length_Å": 1.716, "ICOHP_eV": -6.34, "ICOBI": 0.49}}, {"atoms": "1 F, bonded to 1 Al", "height_over_those_Å": 1.53, "Bader_charge_e": -0.88, "Löwdin_charge_e": -0.53, "F–Al": {"length_Å": 1.644, "ICOHP_eV": -7.46, "ICOBI": 0.65}}], "lowest_and_highest_added_atom_over_the_starting_top_Å": [1.23, 3.09], "mean_distance_to_the_nearest_like_added_atom_Å": {"F": 2.65}, "the_surface's_atoms": [{"atoms": "3 Al, bonded to 1 F of the added atoms", "rise_Å": 0.02, "Bader_charge_e": [1.51, 1.9], "change_of_Löwdin_charge_e": 0.44, "back_bonds_an_atom": {"before": 6.0, "kept": 5.3, "broken": 0.7}, "kept_back_bonds": {"to": "Ni", "length_Å": [2.511, 2.539], "ICOHP_eV": [-1.4, -1.4], "ICOBI": [0.237, 0.231]}}, {"atoms": "1 lifted Al, bonded to 3 F of the added atoms", "rise_Å": 1.56, "Bader_charge_e": [1.51, 2.37], "change_of_Löwdin_charge_e": 1.34, "back_bonds_an_atom": {"before": 6.0, "kept": 2.0, "broken": 4.0}, "kept_back_bonds": {"to": "Ni", "length_Å": [2.482, 2.486], "ICOHP_eV": [-1.62, -1.91], "ICOBI": [0.281, 0.316]}}, {"atoms": "1 Ni, bonded to 1 F of the added atoms", "rise_Å": -0.03, "Bader_charge_e": [-1.81, -1.47], "change_of_Löwdin_charge_e": 0.04, "back_bonds_an_atom": {"before": 6.0, "kept": 6.0}, "kept_back_bonds": {"to": "Al", "length_Å": [2.448, 2.493], "ICOHP_eV": [-1.56, -1.43], "ICOBI": [0.263, 0.247]}}], "broken_back_bonds_in_the_cell": 7}, "levels_eV": {"work_function_before_and_after": {"r²SCAN+rVV10": [4.87, 5.62], "RPBE": [4.62, 5.37], "rev-vdW-DF2": [4.89, 5.66]}, "its_change": {"r²SCAN+rVV10": 0.75, "RPBE": 0.75, "rev-vdW-DF2": 0.77}}, "other_structures": {"others_that_r²SCAN+rVV10_relaxed_to_within_0.01_to_0.2_eV_a_cell": 3, "some_with_other_sites_or_bonds (which needn't be the next lowest)": [{"r²SCAN+rVV10_energy_above_this_one_eV_a_cell": 0.06, "added_atoms": "2 F bonded to 1 Al; 2 F bonded to 2 Al. Broken bonds of the surface's own: 9. New ones: 5."}, {"r²SCAN+rVV10_energy_above_this_one_eV_a_cell": 0.82, "added_atoms": "4 F bonded to 2 Al. Broken bonds of the surface's own: 0."}]}, "structure": {"about": "Relaxed in r²SCAN+rVV10, in Cartesian Å, and without its 32 deepest atoms.", "cell": [[11.43, 0.0, 0.0], [-5.715, 8.082, 0.0], [0.0, 0.0, 26.0]], "added": ["F 1.67 3.13 11.23", "F 0.89 5.24 9.68", "F -0.58 2.90 9.65", "F -1.82 5.13 9.37"], "others": ["Al 1.17 3.45 9.70", "Al 1.48 6.15 8.19", "Al -1.26 2.06 8.17", "Al 7.10 2.03 8.17", "Al 4.19 2.01 8.14", "Al 4.29 6.11 8.14", "Al -1.48 6.25 8.11", "Al 7.05 6.08 8.07", "Ni 8.61 0.08 7.95", "Ni 5.67 4.04 7.93", "Ni 8.42 4.01 7.92", "Ni 2.99 4.06 7.91", "Ni 2.77 0.01 7.90", "Ni 5.73 0.04 7.90", "Ni 0.01 0.02 7.88", "Ni 1.53 2.05 7.84", "Al 1.37 4.00 6.19", "Ni 8.61 2.06 6.09", "Ni 0.01 6.09 6.09", "Al -1.41 4.07 6.09", "Ni -2.85 6.05 6.05", "Ni 2.82 6.04 6.03", "Al 7.17 0.03 6.02", "Ni 5.71 2.02 6.02", "Al 4.27 0.02 6.02", "Al 4.27 8.07 6.02", "Al 7.12 4.04 6.02", "Al 1.42 0.04 5.99", "Al 4.30 4.06 5.99", "Ni -0.05 2.01 5.99", "Ni 5.70 6.07 5.97", "Ni 2.91 2.04 5.90"]}, "run_times": ["r²SCAN+rVV10 relaxation of the starting surface in our DFT code, with other functionals' single points (64 atoms): 1,199 s on 16 vCPUs (AMD EPYC).", "r²SCAN+rVV10 relaxations of a gas in our DFT code, with other functionals' single points, 7 runs (1 to 4 atoms): 29 to 2,319 s each on 8 vCPUs (AMD EPYC, Intel Xeon).", "relaxations with the treatment undone, on the learned potential PET-MAD-S (1.6): 17 s on 32 vCPUs (AMD EPYC).", "r²SCAN+rVV10 relaxations of the surfaces that products leave behind, in our DFT code, with other functionals' single points, 2 runs (63 to 65 atoms): 813 to 1,773 s each on 32 vCPUs (AMD EPYC, Intel Xeon).", "basin hopping on the learned potentials PET-MAD-XS and PET-MAD-S (1.6), 2 runs (68 atoms): 533 to 867 s each on 16 vCPUs (AMD EPYC, Intel Xeon).", "random changes to structures, with no calculation: 5 s on 4 vCPUs (Intel Xeon).", "relaxations with a learned potential, and not DFT, 3 runs (68 atoms): 1 to 26 s each on one shared H100.", "r²SCAN+rVV10 relaxations of a coverage's candidates in our DFT code, with other functionals' single points, 2 runs (68 atoms): 1,950 to 5,770 s each on 32 vCPUs (AMD EPYC, Intel Xeon)."]}